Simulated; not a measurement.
{"formula": "AgCuF3", "space_group": "P2_1/c", "property": "band gap", "method": {"name": "HSE06, without phonons or spin–orbit coupling", "program": "dft", "known_error": "In our tests on 44 magnetic insulators of 3d metals, HSE06 missed the measured gap, mostly an edge of absorption, by 0.7 eV on average, and was usually too wide."}, "notes": ["HSE06's band edges were sought on its k-mesh, at points where the ground state's bands lie at or near their edges, and where its own levels pointed to a narrower gap. So a place that symmetry doesn't fix is usually taken from those bands, and is only rough.", "Excitations within a partly filled d shell can absorb light far below this gap.", "Coordinates of k are in the reciprocal axes of the conventional cell.", "The remaining notes are on the crystal's structure and ground state.", "r²SCAN can choose the wrong magnetic order, or give one to a crystal that really has none."], "structure": {"cell": {"a": 7.039, "b": 5.565, "c": 7.062, "beta": 113.72}, "sites": [["Ag", "4e", 0.094, 0.2158, 0.103], ["Cu", "4e", 0.4105, 0.7464, 0.8859], ["F", "4e", 0.1386, 0.642, 0.2381], ["F", "4e", 0.3195, 0.123, 0.4612], ["F", "4e", 0.4125, 0.5986, 0.6356]], "relaxed_in": "r²SCAN", "starting_structure": "a calculated one from the Alexandria database"}, "values": {"band_gap_eV": 3.31, "gap_type": "indirect, but nearly direct", "valence_top_at": "near k = (0, 0.33, 0)", "conduction_bottom_at": "Γ", "least_direct_gap_eV": 3.33, "least_direct_gap_at": "Γ", "sizes_of_the_largest_moments_within_atomic_spheres_μB": {"Cu": 0.81}}, "ground_state": {"method": "r²SCAN", "program": "dft", "energy_above_hull_meV_per_atom": 1, "band_gap_eV": 1.34, "magnetic_order": "antiferromagnetic"}, "run_times": {"this_property": ["HSE06 single point with band energies (20 atoms, 30 k-points, bands at 8 k-points, spin-polarised): 85 s on 16 vCPUs (AMD EPYC)."]}}